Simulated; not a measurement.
{"formula": "Sr3Fe2RuO9", "space_group": "P-3m1", "property": "Mössbauer parameters", "of": {"nucleus": "99Ru"}, "method": {"name": "r²SCAN", "program": "dft", "known_error": "In our tests its isomer shifts missed 11 measured ones by 0.06 mm/s on average, of a range of 1.9."}, "notes": ["The parameters are for atoms at rest. Velocities are for the γ ray of 89.4 keV. They are calculated without the U, on the structure and in the magnetic order that r²SCAN+U gave.", "The hyperfine field rests on the calculated magnetic order, leaves out its orbital and dipolar parts, which can be as large, and isn't given as a value. In our tests on two oxides, with parallel spins, it was 0.9 and 2.9 times the measured one.", "The isomer shift is against Ru metal, from the density at the nucleus by a straight line that is fitted to the measured shifts of 11 sites. Four of those are complex ions, which we calculated in salts of our own choice.", "The remaining notes are on the crystal's structure and ground state.", "r²SCAN+U can choose the wrong magnetic order, or give one to a crystal that really has none."], "caution": "The crystal's structure or ground state is in some doubt; see the notes after the results.", "values": {"sites": {"Ru": {"isomer_shift_mm_per_s": 0.08, "quadrupole_coupling_mm_per_s": 0, "contact_hyperfine_field_T": null}}}, "structure": {"cell": {"a": 5.513, "c": 6.772}, "sites": [["Sr", "1a", 0, 0, 0], ["Sr", "2d", "1/3", "2/3", 0.3293], ["Fe", "2d", "1/3", "2/3", 0.838], ["Ru", "1b", 0, 0, 0.5], ["O", "3e", 0.5, 0, 0], ["O", "6i", 0.1655, 0.8345, 0.665]], "relaxed_in": "r²SCAN+U (U = 2.5 eV on Fe)", "starting_structure": "a calculated one from the Alexandria database"}, "ground_state": {"method": "r²SCAN+U", "program": "dft", "energy_above_hull_meV_per_atom": 17, "magnetic_order": "ferrimagnetic"}, "notes_on_the_results": {"notes": ["At Ru the calculation gives a contact hyperfine field of +59.6 T, counted as positive along the crystal's net spin moment.", "By Löwdin's projections, Ru's d orbitals hold 5.98 electrons. These counts move charge from anions to cations, so they compare only between sites with like neighbours, and to about 0.03 electron.", "The remaining notes are on the crystal's structure and ground state.", "The electrons with a U may settle in several states, and this is the lowest that a search found in this cell.", "The crystal comes out as a metal with its U, which suits insulators: a U favours moments, and an order of charges or orbitals that would open a gap can be missed.", "The ground state leaves out spin–orbit coupling, which is strong on Ru, and can change or remove the moments, and with them the order and any gap."]}, "run_times": {"this_property": ["r²SCAN single point (15 atoms, 4×4×4 k-mesh, spin-polarised): 23 s on 4 vCPUs (AMD EPYC).", "r²SCAN single point, 2 runs (15 atoms, 486 k-points, spin-polarised): 23 to 33 s each on 16 vCPUs (AMD EPYC).", "r²SCAN single point with electric field gradients, 2 runs (15 atoms, spin-polarised): 25 s (486 k-points) and 56 s (1,152 k-points) on 16 vCPUs (AMD EPYC).", "Together these used 38 vCPU-minutes."]}}